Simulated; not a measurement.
{"formula": "YScO3", "space_group": "Pnma", "property": "point defect", "of": {"defect": "Mg on Y's site"}, "method": {"name": "DD-RSH-CAM supercell at one k-point, with the atoms held where r²SCAN left them after a search in PBEsol, and corrected for its size", "program": "VASP 6.6.1, with our DFT code for the band gap and the permittivities, and pydefect 0.10.1 for the correction", "known_error": "Four deep acceptors' levels were 0.4 to 1.2 eV deeper than measured."}, "notes": ["Charges from +1 to −1 were calculated, in a supercell of 80 atoms whose images lie 10.8 Å apart. There, at one mean-value k-point, away from Γ, VASP relaxed eight defect structures with PBEsol, and then, with r²SCAN, the best at each charge that the defect held. A relaxation stops, often at its first step in the second functional, once it is predicted to gain under 4 meV more in the first or 8 meV in the second, and that gain is counted. One that runs out of steps may have up to 50 meV left. The size correction (after Kumagai and Oba) uses a static permittivity of 21 to 34 by axis.", "This Mg has no valence electron left to give once the defect's charge is −1, so at +1 the further holes are on the host's atoms, some of which may have formed a new bond. Only the nearest neighbours are listed, so longer bonds may be left out.", "In our tests on nine oxides of Zn, Cd or main-group metals, DD-RSH-CAM's gap was always wider than the measured one, by 0.7 eV on average. So this gap may be too wide, and levels may lie nearer one edge or both than is given.", "The remaining notes are on the crystal's structure and ground state.", "The gap in r²SCAN is typically 20 to 30% too narrow, by our tests."], "caution": "Some of these results are doubtful; see the notes after them.", "structure": {"cell": {"a": 5.712, "b": 7.911, "c": 5.421}, "sites": [["Y", "4c", 0.0631, 0.25, 0.4803], ["Sc", "4a", 0, 0, 0], ["O", "4c", 0.4433, 0.25, 0.6292], ["O", "8d", 0.1939, 0.5677, 0.691]], "relaxed_in": "r²SCAN", "starting_structure": "a calculated one from the Materials Project"}, "values": {"host_band_gap_eV": 7.74, "stable_charges": [1, -1], "transition_levels": [{"charges": "+1/-1", "above_valence_band_eV": 1.59, "below_conduction_band_eV": 6.14}]}, "ground_state": {"method": "r²SCAN", "program": "our DFT code", "energy_above_hull_meV_per_atom": 15, "magnetic_order": "none"}, "notes_on_the_results": {"notes": ["VASP then ran DD-RSH-CAM on three of the defect's structures and on the perfect cell, with the atoms held. Those are the states that were stable in r²SCAN or might become so, and the hybrid hasn't tested any other charge. The valence-band top is the perfect cell's highest level, moved by r²SCAN's step from its k-point to the true top, and the gap of 7.7 eV is DD-RSH-CAM's by our DFT code. DD-RSH-CAM's share of exact exchange falls from 100% at short range to 23% at long range, which is the inverse of the crystal's electronic permittivity, and is half way between at 0.3 Å.", "As the Fermi level rises through the gap, the defect's charge goes from +1 to −1. (+1/−1) lies 1.59 eV above the valence-band top and 6.14 eV below the conduction-band bottom. It takes more than one electron at once (negative U), and there the charge 0 lies 0.10 eV higher.", "Counting from the valence-band top, the study from r²SCAN's energies, in HSE06's gap of 6.3 eV, has (+1/0) unsettled at 0.50 eV; (0/−1) at 0.88 eV. That puts (0/−1) 5.45 eV below HSE06's conduction-band bottom. That study's energy at a charge of 0 isn't plain r²SCAN's, whose self-interaction tends to spread a carrier. The trapped hole's energy is taken from its orbital, as calculated in the same structure without that carrier.", "At a charge of −1, it has 4 O at 1.97 to 2.33 Å, where Y had 6 O at 2.22 to 2.54 Å, and lies 0.4 Å off the site. At a charge of +1, it has 6 O at 2.06 to 2.29 Å, where Y had 6 O at 2.22 to 2.54 Å, and lies 0.5 Å off the site, and one O atom has moved 1.0 Å towards the defect's site.", "At a charge of +1, DD-RSH-CAM leaves a force of 1.5 eV/Å, net of any in the perfect cell, on an atom, so that state might gain up to some tenths of an eV by relaxing. With self-interaction taken out, the study in r²SCAN traps a hole 0.88 eV from the valence-band top, at a charge of 0. Methods can differ by half an eV or more on such a carrier, even on one structure."]}, "run_times": {"this_property": ["Our DFT code, r²SCAN DFPT permittivity and Born charges with their ground state (20 atoms, 36 k-points, further k-points of its own for the field's response): 10 s on 16 vCPUs (AMD EPYC).", "Our DFT code, RPA@r²SCAN dielectric matrix at one q-point with its ground state (20 atoms, 2 k-points, 1,022 empty bands, 150 eV screening cutoff): 17 s on 16 vCPUs (AMD EPYC).", "Our DFT code, DD-RSH-CAM single point (20 atoms, 24 k-points): 42 s on 16 vCPUs (AMD EPYC).", "Our DFT code, DD-RSH-CAM's screened stand-in single point with band energies (20 atoms, 24 k-points, bands at 1 k-point): 53 s on 16 vCPUs (AMD EPYC).", "Our DFT code, r²SCAN single point (20 atoms, 36 k-points): 6 s on 4 vCPUs (AMD EPYC).", "Our DFT code, HSE06 single point with band energies (20 atoms, 24 k-points, bands at 1 k-point): 37 s on 16 vCPUs (AMD EPYC).", "Our DFT code, r²SCAN single point with band energies (20 atoms, 90 k-points, bands at 4 k-points): 14 s on 4 vCPUs (AMD EPYC).", "Our DFT code, r²SCAN DFPT Γ-point phonons, permittivity and Born charges with their ground state (20 atoms, 36 k-points, further k-points of its own for the field's response): 38 s on 16 vCPUs (AMD EPYC).", "pydefect, finite-size charge corrections, 19 runs: 2 to 3 s each on 4 vCPUs (AMD EPYC), summing to 42 s.", "Its runs, timed or not, include those on the perfect crystal, and the semilocal search for the defect's structures."]}}